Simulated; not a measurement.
{"formula": "KNp(SO4)2", "space_group": "P-1", "property": "magnetic ground state among collinear orders", "method": {"name": "r²SCAN", "program": "dft", "known_error": "On compounds of Ce, Yb and the actinides in our tests, it told rightly whether a magnet has a net moment or is an antiferromagnet in 29 of 41, and gave moments to 30 of 43 that have no magnetic order."}, "notes": ["The moments are spins alone, and a site's is that within a sphere whose radius is about 0.4 of its atom's shortest bond.", "The values with spin–orbit coupling rest on a further run, with no atom moved and the spins started along c. All the others leave it out.", "A partly filled 5f shell has several states in r²SCAN, and a calculation can end in one that is up to 0.1 eV per atom above the lowest, with another gap and another ranking of the magnetic orders.", "The moments on neptunium are the spins alone, without the orbital moment, which opposes the spin and is usually as large or larger. The real moments on neptunium, and their order, may be quite different, or they may vanish.", "r²SCAN puts the filled 5f levels of neptunium too high and the empty ones too low, so the real gap may be much wider than r²SCAN's, as it was by 1.5 to 2 eV in our tests of three dioxides.", "With spin–orbit coupling a gap in r²SCAN is usually too narrow, so it needn't be nearer the real one than the gap without."], "caution": "Some of these results are doubtful; see the notes after them.", "structure": {"cell": {"a": 5.437, "b": 7.007, "c": 8.382, "alpha": 86.26, "beta": 88.03, "gamma": 88.44}, "sites": [["K", "2i", 0.248, 0.348, 0.1808], ["Np", "2i", 0.3183, 0.1801, 0.6969], ["S", "2i", 0.224, 0.6927, 0.547], ["S", "2i", 0.2409, 0.8276, 0.0707], ["O", "2i", 0.0152, 0.716, 0.1041], ["O", "2i", 0.0275, 0.2267, 0.4794], ["O", "2i", 0.2153, 0.549, 0.6825], ["O", "2i", 0.2312, 0.9255, 0.9108], ["O", "2i", 0.2694, 0.9612, 0.199], ["O", "2i", 0.3275, 0.6107, 0.4008], ["O", "2i", 0.3911, 0.8515, 0.5793], ["O", "2i", 0.4616, 0.6963, 0.0778]], "relaxed_in": "r²SCAN", "starting_structure": "a measured one from the Crystallography Open Database"}, "values": {"magnetic_order": "ferromagnetic", "kind_of_order_is_decided_in_this_method": false, "net_moment_μB_per_formula_unit": 4.0, "magnetisation_T": 0.29, "site_moments_μB": {"Np": 3.55}, "with_spin_orbit": {"sizes_of_spin_moments_μB": {"Np": 3.43}, "net_spin_moment_μB_per_formula_unit": 3.89}, "without_it_on_the_same_k_points": {"sizes_of_spin_moments_μB": {"Np": 3.55}, "net_spin_moment_μB_per_formula_unit": 4.0}, "list_of_orders": [{"order": "parallel spins", "energy_meV_per_magnetic_atom": 0}, {"order": "spins opposed in all of the Np–Np pairs at 4.64 Å, none at 5.44 Å, none at 5.74 Å and none at 5.90 Å", "energy_meV_per_magnetic_atom": 0.0}, {"order": "spins opposed in none of the Np–Np pairs at 4.64 Å, none at 5.44 Å, none at 5.74 Å and all at 5.90 Å", "energy_meV_per_magnetic_atom": 0.1}, {"order": "spins opposed in none of the Np–Np pairs at 4.64 Å, none at 5.44 Å, all at 5.74 Å and none at 5.90 Å", "energy_meV_per_magnetic_atom": 0.2}]}, "ground_state": {"method": "r²SCAN", "program": "dft", "energy_above_hull_meV_per_atom": 0}, "notes_on_the_results": {"notes": ["By their coarse meshes of k-points, the list's energies can be several meV off.", "The lowest orders that were compared lie within 1 meV per magnetic atom of each other, so in this method the crystal would order only below about 10 K, if at all, unless other pairs of spins couple more strongly.", "The magnetic order is undecided, since the lowest states are too close to rank with confidence. One of them has opposed spins and no net moment, and the values are for another.", "This is the lowest state found from 16 collinear starts. The list's distances and energies, per Np, are from rougher runs with fewer k-points, on the structure relaxed from parallel spins. With the full k-points, and relaxed only where that promised a gain, the best other state lies 0.1 meV per Np higher. In the rougher runs, an opposed order at +0.2 meV per Np has a gap in r²SCAN that is 0.05 eV wider than parallel spins'. The list leaves out further states, from +0.2 up."]}}